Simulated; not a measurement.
{"formula": "CsMg4SbAs2", "space_group": "P4/mmm", "property": "Bader charges", "method": {"name": "r²SCAN+rVV10, with Bader's analysis of the density", "program": "our DFT code", "known_error": "In our tests on over 100 crystals, our DFT code's and VASP's mean charges of an element differed by 0.01 e in the median, and by about 0.3 e at most, in perchlorates, where our DFT code's match a calculation with all the electrons."}, "notes": ["A Bader charge is not an oxidation state: in a salt it's usually smaller, and in an alloy it also counts how the atoms share the space.", "Our own script averages the atoms' charges, and gives any maximum of the density on a bond between two like atoms of a non-metal or metalloid to those atoms.", "The values leave out spin–orbit coupling.", "The remaining notes are on the crystal's structure and ground state.", "The gap in r²SCAN+rVV10 is typically 20 to 30% too narrow, by our tests."], "values": {"mean_charges_e": {"Cs": 0.78, "Mg": 1.57, "Sb": -2.52, "As": -2.27}, "mean_basin_volumes_Å3": {"Cs": 40.7, "Mg": 7.3, "Sb": 54.4, "As": 51.3}}, "structure": {"cell": {"a": 4.544, "c": 10.981}, "sites": [["Cs", "1a", 0, 0, 0], ["Mg", "4i", 0, 0.5, 0.3319], ["Sb", "1b", 0, 0, 0.5], ["As", "2h", 0.5, 0.5, 0.2117]], "relaxed_in": "r²SCAN+rVV10", "starting_structure": "a calculated one from the Open Quantum Materials Database"}, "ground_state": {"method": "r²SCAN+rVV10", "program": "our DFT code", "energy_above_hull_meV_per_atom": 31, "magnetic_order": "none"}, "run_times": {"this_property": ["Our DFT code, r²SCAN+rVV10 single point with Bader charges (8 atoms, 192 k-points): 23 s on 4 vCPUs (Intel Xeon)."]}}